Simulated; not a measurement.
{"formula": "Ba3Pd2As3", "space_group": "Cmcm", "property": "orbital make-up of the electronic states", "method": {"name": "r²SCAN+rVV10, with Löwdin's projections of the states", "program": "our DFT code", "known_error": "In our tests on 61 crystals, our DFT code and VASP agreed within 0.05 eV on a centre and 1 point on a share nine times in ten, but another choice of orbitals often changes a share by 10 to 60% of itself, and typically moves a centre by 0.1 eV, or by 0.3 for an early metal's d and 0.7 for a metal's p."}, "notes": ["Our DFT code projects the states on free atoms' orbitals, made orthogonal by Löwdin's method, and our own script averages over energy, so counts and shares are approximate.", "A shell's centre is the mean energy of the middle 80% of its filled states, over all its element's atoms, and its marks are the means around their 10% and 90% points. Its count includes its share of the bonds, so a formally empty shell has one too.", "Energies are from the Fermi level, and states are counted down to −12 eV, or −17 for Ba 5p, As 4s and As 4p. A shell may have gaps between its marks, so its centre is a mean and needn't be a level. Weight in a distant band can pull a mark far out, and the centre too.", "Densities of states are of both spins, and are converged to about 5%, except beside narrow peaks and in dips. Those at the Fermi level are averaged over about 0.1 eV, so beside a steep edge they take in its tail.", "The rest of the states lies in shells that aren't named, such as most elements' outer s, or in no orbital, as between the atoms. Most metals' empty p shells aren't projected on, so their neighbours' counts and shares take in part of that weight.", "The empty d shell of Ba is projected on for the shares, and not for the counts.", "The d shell of Ba is wide enough to take in part of the neighbours' states, so its weight at the Fermi level can be too high.", "These states are calculated without spin–orbit coupling, which would split Ba 5p."], "values": {"filled_shells": {"Ba 5p": {"electrons_per_atom": 6.0, "centre_eV": -13.29, "lower_mark_eV": -13.7, "upper_mark_eV": -12.4}, "Pd 4d": {"electrons_per_atom": 9.5, "centre_eV": -2.63, "lower_mark_eV": -3.8, "upper_mark_eV": -1.2}, "As 4s": {"electrons_per_atom": 1.7, "centre_eV": -10.27, "lower_mark_eV": -12.5, "upper_mark_eV": -7.2}, "As 4p": {"electrons_per_atom": 4.3, "centre_eV": -2.29, "lower_mark_eV": -5.1, "upper_mark_eV": -0.4}}, "states_at_the_fermi_level_per_eV_per_atom": 0.27, "mean_states_per_eV_per_atom_in_ranges_from_the_fermi_level": {"−1.5 to 0 eV": 0.75, "−0.3 to 0 eV": 0.67, "0 to 0.3 eV": 0.16, "0 to 1.5 eV": 0.25}, "shares_at_the_fermi_level_percent": {"As 4p": 50, "Pd 4d": 25, "Ba 5d": 18, "As 4s": 1, "the rest": 6}, "states_at_the_fermi_level_per_eV_per_atom_of_its_element": {"Ba 5d": 0.13, "Pd 4d": 0.27, "As 4s": 0.009, "As 4p": 0.37}}, "structure": {"cell": {"a": 4.419, "b": 11.797, "c": 16.606}, "sites": [["Ba", "4c", 0, 0.0537, 0.25], ["Ba", "8f", 0, 0.3504, 0.0932], ["Pd", "8f", 0, 0.3618, 0.6215], ["As", "4c", 0, 0.7622, 0.25], ["As", "8f", 0, 0.076, 0.0529]], "relaxed_in": "r²SCAN+rVV10", "starting_structure": "a calculated one from the Alexandria database"}, "ground_state": {"method": "r²SCAN+rVV10", "program": "our DFT code", "energy_above_hull_meV_per_atom": 28, "magnetic_order": "none"}, "notes_on_the_results": {"notes": ["Within 1.5 eV of the Fermi level the density of states, per eV and atom and averaged over about 0.1 eV, is highest (0.95) at −0.30 eV. Within 1.5 eV of the Fermi level it is lowest (0.100) at +0.90 eV."]}, "run_times": {"this_property": ["Our DFT code, r²SCAN+rVV10 single point with density of states, 2 runs (16 atoms, 243 k-points, 1,024-point k-mesh for the density of states): 1.7 min each on 16 vCPUs (AMD EPYC).", "Of these, the runs added for the analysis of the shells (methods run: r²SCAN+rVV10) used 27 vCPU-minutes.", "Of these, the runs added for the analysis of the Fermi level (methods run: r²SCAN+rVV10) used 28 vCPU-minutes.", "A calculation may also rest on runs that weren't added for it."]}}